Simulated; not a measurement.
{"formula": "ZnCo2O4", "space_group": "Fd-3m", "property": "the electronic and static permittivities, Born charges and optical vibrations at Γ", "method": {"name": "the dielectric response, starting from the crystal as relaxed in r²SCAN0", "program": "our DFT code", "run_in": "r²SCAN0", "as_run": ["Our DFT code calculated the response to a field and the vibrations at Γ by perturbation theory in r²SCAN0, for the relaxed crystal. The force constants come from a coarser k-mesh than usual, and are corrected by the change that r²SCAN shows between the two."], "by_quantity": ["birefringence: r²SCAN0, of the electrons alone, at long wavelengths; in size", "refractive index: r²SCAN0, of the electrons alone, at long wavelengths"], "in_general": "Perturbation theory gives the electronic permittivity and, except in most magnets, the Born charges. Where it can't take the ground state's functional, another stands in. Harmonic vibrations give the ions' part. Against measurements, r²SCAN's electronic permittivity was typically 5% off (HSE06's 2%), at worst 31% high or 66% low, and the top frequency 3%. Across 120 crystals, r²SCAN's static permittivity was typically 4% off below 20, and 21% above. Our DFT code gives the electrons' response and force constants. A repeat uses VASP. Our own scripts take slopes where runs give only forces or Berry phases, impose symmetry and sum rules, find the modes, and apply Gonze and Lee's formulas."}, "notes": ["Our DFT code calculated the response to a field and the vibrations at Γ by perturbation theory in r²SCAN0, for the relaxed crystal. The force constants come from a coarser k-mesh than usual, and are corrected by the change that r²SCAN shows between the two."], "values": {"electronic_permittivity": 4.82, "static_permittivity": 7.9, "refractive_index": 2.196, "birefringence": 0, "lowest_optical_vibration_at_Γ_in_cm⁻¹": 197, "highest_vibration_at_Γ_without_the_longitudinal_shift_in_cm⁻¹": 779, "highest_vibration_at_Γ_with_the_longitudinal_shift_in_cm⁻¹": 779}, "structure": {"origin_choice": 2, "cell": {"a": 8.009}, "sites": [["Zn", "8a", 0.125, 0.125, 0.125], ["Co", "16d", 0.5, 0.5, 0.5], ["O", "32e", 0.2643, 0.2643, 0.2643]], "relaxed_in": "r²SCAN0", "starting_structure": "a calculated one from the Materials Project"}, "notes_on_the_results": {"notes": ["Electronic permittivity ε∞, with the ions held: 4.82. Well below the gap and above the vibrations, the mean gives a refractive index of 2.196.", "Born charges in e, as means over directions: Zn +2.27, Co +2.52 (principal values +1.85, +1.85 and +3.87), O −1.83.", "Static permittivity, with the ions free and the cell held: 7.93. Of the 3.10 that the ions add to the mean, 1.66 comes from the vibration at 596 cm⁻¹ (kinetic energy 72% O and 28% Co), 0.76 from that at 214 cm⁻¹ (64% Zn, 26% Co and 11% O) and 0.46 from that at 712 cm⁻¹ (82% O and 16% Co). The polar vibrations' mean frequency, weighted by what each adds and taken over inverse squares, is 363 cm⁻¹.", "Optical vibrations at Γ, without the longitudinal shift, in cm⁻¹: 197 (×3), 214* (×3), 261 (×3), 392 (×2), 416* (×3), 503 (×3), 509, 540 (×2), 560 (×3), 562 (×2), 574 (×3), 596* (×3), 683 (×3), 712* (×3), 744, 779. Those marked * are infrared-active. The lowest one's kinetic energy is 95% Zn, and the highest one's 100% O. With the field that a long polar wave brings, the polar vibrations reach 778 cm⁻¹ at most, so the highest frequency is still the 779 of one that isn't polar."]}, "run_times": {"this_calculation": ["Our DFT code, r²SCAN0 DFPT Γ-point phonons with their ground state (14 atoms, 4×4×4 k-mesh): 4.2 min on 16 vCPUs (AMD EPYC).", "Our DFT code, r²SCAN DFPT Γ-point phonons with their ground state (14 atoms, 4×4×4 k-mesh): 26 s on 4 vCPUs (AMD EPYC).", "Our DFT code, r²SCAN DFPT Γ-point phonons with their ground state (14 atoms, 5×5×5 k-mesh): 21 s on 16 vCPUs (Intel Xeon).", "Our DFT code, r²SCAN0 single point (14 atoms, 4×4×4 k-mesh): 10 s on 16 vCPUs (AMD EPYC).", "Our DFT code, r²SCAN0 DFPT permittivity and Born charges with their ground state (14 atoms, 4×4×4 k-mesh): 79 s on 16 vCPUs (AMD EPYC).", "Together these used 99 vCPU-minutes."]}}